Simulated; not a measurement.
{"formula": "Ba6RhS", "space_group": "R-3", "property": "plasma frequency and Fermi velocity", "method": {"name": "r²SCAN", "program": "The DFT code and BoltzTraP2 26.3.1", "known_error": "In our tests on 28 metals, its plasma frequencies missed the measured ones by 13% in the median and were mostly too high, most of all in the magnets Fe and FeSn, at 1.7 and 2.6 times the measured."}, "notes": ["BoltzTraP2 interpolated the bands from 294 irreducible k-points. The sums over the Fermi surface are at 300 K, without spin–orbit coupling. The plasma frequency is Drude's, unscreened. All electrons are taken to have one mean free path λ, which isn't calculated. Correlations that make electrons heavier are left out.", "These are the figures of the magnetic order that is given, and can change much with that order.", "The remaining notes are on the crystal's structure and ground state.", "r²SCAN can give a metal moments that are too large, or that the real one lacks, and can choose the wrong order."], "structure": {"cell": {"a": 7.816, "c": 22.491}, "sites": [["Ba", "18f", 0.0042, 0.352, 0.7473], ["Rh", "3a", 0, 0, 0], ["S", "3b", 0, 0, 0.5]], "relaxed_in": "r²SCAN", "starting_structure": "a calculated one from the Alexandria database"}, "values": {"plasma_frequency_eV": 1.41, "rms_fermi_velocity_1e5_m_per_s": 2.31, "resistivity_times_mean_free_path_1e-16_ohm_m2": 61.7, "lowest_plasma_frequency_eV": 1.28, "highest_plasma_frequency_eV": 1.47, "resistivity_times_mean_free_path_along_best_axis_1e-16_ohm_m2": 54.9, "resistivity_times_mean_free_path_along_worst_axis_1e-16_ohm_m2": 81.9, "spin_polarisation_of_current_percent": -28}, "ground_state": {"method": "r²SCAN", "program": "dft", "energy_above_hull_meV_per_atom": 90, "magnetic_order": "ferromagnetic"}, "notes_on_the_results": {"notes": ["The plasma frequency is 1.47 eV in the ab plane and 1.28 along c, with a root mean square of 1.41.", "The resistivity times λ is 54.9 × 10⁻¹⁶ Ω m² in the ab plane and 81.9 along c, with a harmonic mean of 61.7.", "The mean plasma frequency is 0.85 eV for the majority spin and 1.13 eV for the minority spin, which add in squares. In these sums the two spins have 0.15 and 0.56 states per eV and atom, with root-mean-square velocities of 3.06 and 2.07 × 10⁵ m/s. With one relaxation time, the current's spin polarisation is 28%, in favour of the minority spin."]}, "run_times": {"this_property": ["r²SCAN single point with band energies, 5 runs (8 atoms, 245 k-points, spin-polarised): from 59 s (bands at 40 k-points) to 2.5 min (bands at 320 k-points) on 16 vCPUs (Intel Xeon), summing to 7.7 min.", "BoltzTraP2, band interpolation and Boltzmann transport, 3 runs (8 atoms): from 3 s (11 bands, 40 irreducible k-points) to 5 s (12 bands, 294 irreducible k-points) on 4 vCPUs (AMD EPYC), summing to 11 s.", "Together these used 2.1 vCPU-hours."]}}